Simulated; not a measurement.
{"formula": "SmRuAsO", "space_group": "P4/nmm", "property": "phonon spectrum", "method": {"name": "harmonic phonons by finite displacements in r²SCAN", "program": "Our DFT code for the forces and phonopy 4.13 for the interpolation, with our own scripts for the force constants and sums", "known_error": "In our tests on crystals that r²SCAN makes metals without moments, the entropy at 298 K was typically 2% from the measured one and at worst 13% too low (13 crystals), the highest optical frequency at Γ, without any longitudinal shift, typically 4% and at worst 14% (14), and the zone's boundary wasn't tested."}, "notes": ["The force constants are from frozen waves at 8 distinct wavevectors, on a superlattice that is at least 11 Å across.", "The electrons are smeared by 0.15 eV, which weakens any anomaly that comes from the Fermi surface.", "The sums over the modes are given whether or not the crystal survives to each temperature, and leave out anharmonicity, thermal expansion and the electrons' part.", "The sums also lack the part of the 4f electrons that are held in the core.", "The k-points can move a metal's low modes far: in our tests a denser mesh raised one by half in one metal, and made a large imaginary one real in another.", "An instability that the Fermi surface causes between the calculated wavevectors could be missed, as could a weak one to a uniform strain.", "The Debye temperature is that of a Debye spectrum with the same mean frequency, and can lie far from the usual one, which rests on the sound waves.", "The dispersion's lines are in the reciprocal axes of the conventional cell, and run from Γ up to the wave that doubles the primitive cell. A point with * is interpolated, which is least sure for the lowest branches, and can make a real mode imaginary.", "Our tests of these vibrations against measurement had no crystal with a partly filled 4f shell in the core.", "The remaining notes are on the crystal's structure and ground state.", "Sm is calculated as trivalent, with its 4f electrons held in the core, so their moment and levels are left out. Its PAW file is pslibrary's, regenerated with an added f projector that was set by agreement with VASP."], "values": {"has_imaginary_modes": false, "highest_frequency_cm-1": 544, "optical_frequencies_at_gamma_cm-1": [57, 57, 91, 121, 121, 147, 147, 177, 177, 236, 258, 258, 267, 279, 279, 351, 351, 358, 427, 479, 479], "frequencies_at_zone_boundary_cm-1": {"Z": [40, 40, 41, 41, 64, 71, 121, 121, 148, 148, 178, 181, 236, 258, 258, 268, 279, 279, 352, 352, 358, 442, 479, 479], "M": [71, 71, 103, 103, 124, 124, 154, 154, 168, 168, 192, 192, 232, 232, 244, 244, 284, 284, 320, 320, 343, 343, 544, 544], "A": [74, 74, 103, 103, 122, 122, 154, 154, 168, 168, 192, 192, 230, 230, 246, 246, 284, 284, 322, 322, 343, 343, 544, 544], "R": [82, 82, 90, 90, 102, 102, 122, 122, 174, 174, 189, 189, 243, 243, 265, 265, 280, 280, 356, 356, 422, 422, 484, 484], "X": [86, 86, 89, 89, 101, 101, 122, 122, 174, 174, 189, 189, 242, 242, 266, 266, 280, 280, 358, 358, 421, 421, 483, 483]}, "dispersion_cm-1": {"(ζ, 0, 0)": {"ζ = 0": [0, 0, 0, 57, 57, 91, 121, 121, 147, 147, 177, 177, 236, 258, 258, 267, 279, 279, 351, 351, 358, 427, 479, 479], "ζ = 1/8*": [24, 37, 51, 67, 67, 89, 120, 130, 147, 154, 174, 175, 237, 259, 261, 264, 278, 282, 355, 361, 373, 416, 473, 485], "ζ = 1/4*": [48, 67, 80, 85, 85, 90, 115, 144, 150, 170, 171, 172, 238, 258, 260, 267, 275, 285, 351, 382, 395, 416, 459, 494], "ζ = 3/8*": [71, 84, 87, 89, 99, 104, 109, 136, 167, 173, 180, 184, 239, 249, 262, 270, 274, 285, 351, 373, 403, 440, 456, 495], "ζ = 1/2": [86, 86, 89, 89, 101, 101, 122, 122, 174, 174, 189, 189, 242, 242, 266, 266, 280, 280, 358, 358, 421, 421, 483, 483]}, "(ζ, ζ, 0)": {"ζ = 0": [0, 0, 0, 57, 57, 91, 121, 121, 147, 147, 177, 177, 236, 258, 258, 267, 279, 279, 351, 351, 358, 427, 479, 479], "ζ = 1/8*": [33, 40, 64, 76, 83, 86, 124, 134, 152, 156, 170, 174, 237, 259, 262, 264, 274, 286, 344, 358, 406, 408, 464, 494], "ζ = 1/4": [64, 72, 78, 79, 103, 126, 128, 158, 160, 160, 172, 178, 236, 255, 257, 258, 275, 291, 332, 354, 371, 422, 493, 518], "ζ = 3/8*": [70, 75, 92, 95, 115, 127, 149, 157, 162, 175, 183, 189, 233, 238, 247, 249, 283, 287, 323, 336, 347, 369, 536, 536], "ζ = 1/2": [71, 71, 103, 103, 124, 124, 154, 154, 168, 168, 192, 192, 232, 232, 244, 244, 284, 284, 320, 320, 343, 343, 544, 544]}, "(0, 0, ζ)": {"ζ = 0": [0, 0, 0, 57, 57, 91, 121, 121, 147, 147, 177, 177, 236, 258, 258, 267, 279, 279, 351, 351, 358, 427, 479, 479], "ζ = 1/8*": [11, 11, 20, 56, 56, 89, 121, 121, 147, 147, 177, 177, 236, 258, 258, 268, 279, 279, 351, 351, 358, 430, 479, 479], "ζ = 1/4*": [22, 22, 38, 53, 53, 86, 121, 121, 148, 148, 178, 179, 236, 258, 258, 268, 279, 279, 352, 352, 358, 435, 479, 479], "ζ = 3/8*": [32, 32, 48, 48, 54, 79, 121, 121, 148, 148, 178, 180, 236, 258, 258, 268, 279, 279, 352, 352, 358, 440, 479, 479], "ζ = 1/2": [40, 40, 41, 41, 64, 71, 121, 121, 148, 148, 178, 181, 236, 258, 258, 268, 279, 279, 352, 352, 358, 442, 479, 479]}}, "density_of_states": {"bin_width_cm-1": 40, "percent_of_modes": [1, 10, 14, 11, 15, 5, 15, 5, 8, 5, 3, 2, 4, 2]}, "mean_frequency_cm-1": 230, "mean_frequency_by_element_cm-1": {"Sm": 128, "Ru": 183, "As": 204, "O": 406}, "debye_temperature_of_the_mean_frequency_K": 441, "widest_gap_cm-1": 37, "branch_groups": [{"branches": 12, "range_cm-1": [0, 192], "kinetic_energy_percent": {"Sm": 49, "Ru": 31, "As": 19}}, {"branches": 6, "range_cm-1": [229, 292], "kinetic_energy_percent": {"As": 61, "Ru": 39}}, {"branches": 6, "range_cm-1": [320, 544], "kinetic_energy_percent": {"O": 97}}], "zero_point_energy_meV_per_atom": 42.8, "vibrational_free_energy_meV_per_atom": {"50 K": 42, "100 K": 39, "200 K": 24, "298 K": 0, "600 K": -117, "1000 K": -330}, "vibrational_entropy_J_per_K_mol_atoms": {"50 K": 2.7, "100 K": 8.8, "200 K": 20.0, "298 K": 28.3, "600 K": 44.6, "1000 K": 57.1}, "isochoric_heat_capacity_J_per_K_mol_atoms": {"50 K": 5.5, "100 K": 12.4, "200 K": 19.5, "298 K": 22.1, "600 K": 24.1, "1000 K": 24.6}, "isochoric_specific_heat_at_298_K_J_per_g_K": 0.258, "mean_on_site_force_constant_N_per_m": {"Sm": 177, "Ru": 236, "As": 207, "O": 162}, "rms_displacement_along_one_axis_at_298_K_Å": {"Sm": 0.073, "Ru": 0.073, "As": 0.074, "O": 0.078}, "rms_displacement_along_one_axis_at_0_K_Å": {"Sm": 0.032, "Ru": 0.034, "As": 0.037, "O": 0.054}, "rms_displacement_by_axis_at_298_K_Å": {"Sm": {"c": 0.076, "perpendicular to c": 0.071}, "Ru": {"c": 0.089, "perpendicular to c": 0.063}, "As": {"c": 0.076, "perpendicular to c": 0.074}, "O": {"c": 0.089, "perpendicular to c": 0.072}}}, "structure": {"origin_choice": 2, "cell": {"a": 4.062, "c": 8.245}, "sites": [["Sm", "2c", 0.25, 0.25, 0.3654], ["Ru", "2a", 0.75, 0.25, 0], ["As", "2c", 0.25, 0.25, 0.8412], ["O", "2b", 0.75, 0.25, 0.5]], "relaxed_in": "r²SCAN", "starting_structure": "a calculated one from the Materials Project"}, "ground_state": {"method": "r²SCAN", "program": "our DFT code", "energy_above_hull_meV_per_atom": 0, "magnetic_order_without_4f_moments": "none"}, "notes_on_the_results": {"notes": ["The zone's boundary is listed only where a wave doubles the cell. The softest mode there has 91% of its kinetic energy on Sm, and moves the atoms mostly perpendicular to c."]}, "run_times": {"this_property": ["Our DFT code, r²SCAN single point (8 atoms, 864 k-points): 23 s on 4 vCPUs (Intel Xeon).", "Our DFT code, r²SCAN single point, 32 runs: from 16 s (8 atoms, 864 k-points) to 6.8 min (32 atoms, 216 k-points) on 16 vCPUs, summing to 63 min.", "phonopy, phonon spectrum and thermal properties from given force constants (8 atoms): 2 s on 4 vCPUs (AMD EPYC).", "phonopy, phonon density of states from given force constants (8 atoms): 1 s on 4 vCPUs (AMD EPYC).", "phonopy, phonon dispersion from given force constants (8 atoms): 2 s on 4 vCPUs (AMD EPYC).", "Together these used 17 vCPU-hours."]}}